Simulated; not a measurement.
{"title": "NH₂* → NH* + H*, at the two atoms of one dimer (Si–NH₂ and Si–H) on Si(001)-2×1", "sort": "decomposition of an adsorbed fragment", "process": "epitaxy on Si from the vapour, or its doping, pretreatment or contamination", "equation": "NH₂* → NH* + H*", "surface": "Si(001)-2×1: rows of dimers, eight to a cell. It is clean but for the reacting site. The site is the two atoms of one dimer (Si and Si), of which the first bears NH₂ and the second H. In the equation, * marks a group on the surface.", "series": [{"series": "decomposition of an adsorbed fragment, as the reaction changes (crystal: Si; face: (001)-2×1; cover of the other sites: none; site: the two atoms of one dimer; other atom's group: H)", "what_changes": "the reaction", "here": "NH₂* → NH* + H*, at the two atoms of one dimer (Si–NH₂ and Si–H)"}, {"series": "decomposition of an adsorbed fragment, as the crystal changes (reaction: NH₂* → NH* + H*; face: (001)-2×1; cover of the other sites: none; site: the two atoms of one dimer; other atom's group: H)", "what_changes": "the crystal", "here": "Si, at the two atoms of one dimer (Si–NH₂ and Si–H)"}, {"series": "decomposition of an adsorbed fragment, as the crystal changes (reaction: NH₂* → NH* + H*; face: (001)-2×1; cover of the other sites: none; other atom's group: H; strain: that of growth on Si; at the two atoms of one dimer (Si–NH₂ and Si–H))", "what_changes": "the crystal", "here": "Si"}, {"series": "decomposition of an adsorbed fragment, as the site changes (reaction: NH₂* → NH* + H*; crystal: Si; face: (001)-2×1; cover of the other sites: none; other atom's group: H)", "what_changes": "the site", "here": "at the two atoms of one dimer (Si–NH₂ and Si–H)"}, {"series": "decomposition of an adsorbed fragment, as the top layers change (reaction: NH₂* → NH* + H*; crystal: Si; face: (001)-2×1; cover of the other sites: none; site: the two atoms of one dimer; other atom's group: H)", "what_changes": "the top layers", "here": "the crystal's own, at the two atoms of one dimer (Si–NH₂ and Si–H)"}], "method": {"slab": "The slab has 7 atomic layers, and was built at the bulk's r²SCAN+rVV10 lattice constants. Its lowest two layers are held, as is the underside's ending of H. The top's reconstruction and cover were chosen, and weren't tested against others. For this record DFT relaxed all but the 64 held atoms of the slab's 148 (Si₁₁₂NH₃₅), in a periodic cell of 15.37 by 15.37 Å at 90° (2.36 nm²) that is 25 Å high.", "dft": "Plane-wave PAW DFT in our DFT code, with a cutoff of 510 eV (around which the plane waves fade out), the single k-point (0.25, 0.25), Gaussian smearing of 0.02 eV and a dipole correction. Structures were converged on r²SCAN+rVV10's own forces, to 0.03 eV/Å unless a doubt says otherwise, by our optimiser, in which a learned potential only chooses the next point. Each energy is then a single point with a search for lower electronic states, magnetic ones included. The values in HSE06-D3(BJ), rev-vdW-DF2 and RPBE are such single points on r²SCAN+rVV10's structures, and not those methods' own minima or saddles. RPBE has no dispersion term, so can put a state that dispersion binds, as it does a large adsorbed molecule, far too high. The values on a finer k-mesh are single points on the same structures. VASP 6.6.1 repeated r²SCAN+rVV10's single points, with its own PAW datasets and a cutoff of 600 eV.", "search": "Paths were searched with the potential PET-MAD (PET-MAD-S 1.6, learned from r²SCAN without spin), with D3(BJ) added. From 21 choices of reacting atoms it relaxed 108 poses with the bonds half made, tried to climb from 16 of them to saddles, and drove the bonds from 10 other starts, and found 18 paths, repeats included. The choices were of these sorts: the group's H moves to a surface Si atom that is two bonds from its site, and its N atom bonds to a surface Si atom that is bonded to its site; the group's H moves to a surface Si atom that is two bonds from its site, and its N atom bonds to a surface Si atom that is two bonds from its site; the group's H moves to a surface Si atom that is two bonds from its site, and its N atom bonds to a surface Si atom that is three or more bonds from its site; the group's H moves to a surface Si atom that is three or more bonds from its site, and its N atom bonds to a surface Si atom that is bonded to its site; the group's H moves to a surface Si atom that is three or more bonds from its site, and its N atom bonds to a surface Si atom that is two bonds from its site; the group's H moves to a surface Si atom that is three or more bonds from its site, and its N atom bonds to a surface Si atom that is three or more bonds from its site. 4 of the lowest paths were then tried in DFT. The record gives one that runs downhill from the gas if there is one, and otherwise the lowest, preferring those without side reactions. Each saddle has a negative curvature in DFT, and was followed down on both sides. A lower path, or another reaction altogether, may exist.", "zero_point_terms": "They are harmonic, from the vibrations of 13 atoms at and around the reacting bonds, with all the others held. Each is for r²SCAN+rVV10's own states, and needn't suit a method whose value is between others.", "warnings": "The optimiser's points go through the program's interface for dynamics, which can warn of a trajectory's energy whenever the search jumps to an unrelated structure. A real change of electronic state at a given structure shows against its single point, and is then listed as a doubt."}, "known_errors": ["This sort of step missed our check against measurements. Against a barrier that we estimated from the measured lifetime of SiH₃ on Si(001) and an assumed prefactor, with zero-point terms added and the lowest of our mechanisms, r²SCAN+rVV10 was 0.34 eV too low (36% of its size). On the same structures the error was 0.34 eV (37%) in HSE06-D3(BJ), 0.53 eV (56%) in rev-vdW-DF2, 0.40 eV (43%) in RPBE.", "In 94 random steps of this kind, a second search with two to four times the tries found a path more than 0.1 eV lower, or one with no barrier, in 6, where barriers averaged 1.0 eV. Six slower ones hadn't ended, and neither search can find a mechanism that wasn't among its routes.", "On our structures, mostly of non-metals, VASP's single points repeated 133 of r²SCAN+rVV10's barriers to 0.008 eV on average (1% of their mean size), and 159 reaction energies to 0.012 eV (1%). A finer k-mesh moved such values by under 0.01 eV on average (under 1%), and by 0.17 eV at most.", "Energies are electronic ones, extrapolated to no smearing, with no zero-point, thermal or entropy terms and no spin–orbit coupling. They hold for this slab and coverage, and the slab's size wasn't varied for this case."], "doubts": ["Some of these results are doubtful; see the notes after them."], "reacting_bonds": {"site_and_mechanism": "the group's H moves to a surface Si atom that is two bonds from its site, and its N atom bonds to a surface Si atom that is bonded to its site", "bonds_to_form": ["H147–Si15", "N146–Si27"], "bonds_to_break": ["N146–H147"], "bonds_free_to_break_or_stay": ["Si11–Si27"]}, "outcome": "Two saddles were found on the path.", "values": [{"quantity": "barrier", "definition": "The energy of saddle 1 less that of the surface before the step. It's the path's largest rise from a minimum to a later saddle.", "eV": {"r²SCAN+rVV10": 2.12, "HSE06-D3(BJ)": 2.37, "rev-vdW-DF2": 1.98, "RPBE": 2.04, "r²SCAN+rVV10 on a finer k-mesh": 2.12, "r²SCAN+rVV10 in VASP": 2.13}, "agreement": "The slab's 3 methods with dispersion span 0.39 eV, or 18% of r²SCAN+rVV10's value.", "zero_point_term_to_add_eV": {"r²SCAN+rVV10": -0.18}}, {"quantity": "reverse barrier", "definition": "The energy of saddle 1 less that of the path's end. It's the largest such rise on the way back from the path's end.", "eV": {"r²SCAN+rVV10": 1.61, "HSE06-D3(BJ)": 1.71, "rev-vdW-DF2": 1.27, "RPBE": 1.18, "r²SCAN+rVV10 on a finer k-mesh": 1.61, "r²SCAN+rVV10 in VASP": 1.62}, "agreement": "The slab's 3 methods with dispersion span 0.44 eV, or 27% of r²SCAN+rVV10's value.", "zero_point_term_to_add_eV": {"r²SCAN+rVV10": -0.1}}, {"quantity": "reaction energy", "definition": "The energy of the path's end less that of the surface before the step. It's negative where the step releases energy. The product is the minimum in which this path ends, and may not be the lowest.", "eV": {"r²SCAN+rVV10": 0.51, "HSE06-D3(BJ)": 0.66, "rev-vdW-DF2": 0.71, "RPBE": 0.86, "r²SCAN+rVV10 on a finer k-mesh": 0.51, "r²SCAN+rVV10 in VASP": 0.5}, "agreement": "The slab's 3 methods with dispersion agree on the sign, and span 0.20 eV, or 39% of r²SCAN+rVV10's value. RPBE, without dispersion, has the same sign as r²SCAN+rVV10.", "zero_point_term_to_add_eV": {"r²SCAN+rVV10": -0.08}}, {"quantity": "reaction energy to the lowest product found", "definition": "The same equation's energy, to the lowest product of a separate search over sites and conformers, which a learned potential proposed and DFT relaxed. No path to that product was calculated. This case's series take this value. Its route or site, before it relaxed: the group's H moves to a surface Si atom that is three or more bonds from its site, and its N atom bonds to a surface Si atom that is bonded to its site. In it Si8 is bonded to H148, Si24, Si20 and Si7; Si11 is bonded to N146, Si23 and Si27; Si12 is bonded to H145, N146, Si24 and Si28; N146 is bonded to H147, Si11 and Si12; H148 is bonded to Si8.", "eV": {"r²SCAN+rVV10": -0.11, "HSE06-D3(BJ)": 0.0, "rev-vdW-DF2": -0.1, "RPBE": 0.1, "r²SCAN+rVV10 on a finer k-mesh": -0.11, "r²SCAN+rVV10 in VASP": -0.12}, "agreement": "The slab's 3 methods with dispersion span 0.11 eV, or 100% of r²SCAN+rVV10's value. RPBE, without dispersion, has the opposite sign to r²SCAN+rVV10."}], "rate_constants": {"about": "log₁₀ of rates in s⁻¹ over one saddle at one site, by harmonic transition-state theory. Each takes its method's energies, and r²SCAN+rVV10's quantum vibrations of the atoms that the zero-point terms cover, with those under 50 cm⁻¹ raised to that. The spread is that of the methods with dispersion. It isn't the whole error, since tunnelling, other paths, anharmonic motion and the other atoms' entropy are left out. None is given where a barrier is too low for the theory, or from a molecule that the method binds by under 3kT. They haven't been checked against measurements, and aren't rates of growth or etching.", "tables": [{"of": "From the surface before the step over saddle 1.", "rates": [{"celsius": 400, "log10_per_second": {"r²SCAN+rVV10": -2.0, "HSE06-D3(BJ)": -3.8, "rev-vdW-DF2": -0.9, "RPBE": -1.3}, "spread_in_decades": 2.9}, {"celsius": 600, "log10_per_second": {"r²SCAN+rVV10": 1.4, "HSE06-D3(BJ)": 0.0, "rev-vdW-DF2": 2.2, "RPBE": 1.9}, "spread_in_decades": 2.2}, {"celsius": 800, "log10_per_second": {"r²SCAN+rVV10": 3.5, "HSE06-D3(BJ)": 2.4, "rev-vdW-DF2": 4.2, "RPBE": 3.9}, "spread_in_decades": 1.8}, {"celsius": 1000, "log10_per_second": {"r²SCAN+rVV10": 5.0, "HSE06-D3(BJ)": 4.0, "rev-vdW-DF2": 5.6, "RPBE": 5.3}, "spread_in_decades": 1.6}]}, {"of": "Backwards from the path's end over saddle 1.", "rates": [{"celsius": 400, "log10_per_second": {"r²SCAN+rVV10": 1.9, "HSE06-D3(BJ)": 1.2, "rev-vdW-DF2": 4.4, "RPBE": 5.1}, "spread_in_decades": 3.2}, {"celsius": 600, "log10_per_second": {"r²SCAN+rVV10": 4.6, "HSE06-D3(BJ)": 4.0, "rev-vdW-DF2": 6.5, "RPBE": 7.1}, "spread_in_decades": 2.5}, {"celsius": 800, "log10_per_second": {"r²SCAN+rVV10": 6.3, "HSE06-D3(BJ)": 5.8, "rev-vdW-DF2": 7.9, "RPBE": 8.3}, "spread_in_decades": 2.1}, {"celsius": 1000, "log10_per_second": {"r²SCAN+rVV10": 7.4, "HSE06-D3(BJ)": 7.0, "rev-vdW-DF2": 8.8, "RPBE": 9.1}, "spread_in_decades": 1.8}]}]}, "notes": ["Where two minima follow each other on the path, the saddle between them wasn't located. They can differ in conformation or in bonding.", "HSE06-D3(BJ)'s values are less sure, since the program warned of the surface before the step, saddle 1, saddle 2 and the path's end (dispersion reference change).", "RPBE's values are less sure, since the program warned of saddle 2 (changed order)."], "states": {"about": "All of these are r²SCAN+rVV10's, unless a key names another method. An atom's number is its place in the cell, and a bonded neighbour is any atom within about 1.3 times the sum of the covalent radii, which at a saddle can be a mere contact. Energies count from the surface before the step, with any arriving gas far away. An imaginary wavenumber is from DFT's curvature along a direction that the optimiser's model gave, so its size is a lower limit. Stiff vibrations are the harmonic ones above 1300 cm⁻¹, of the atoms around the reacting bonds alone. Bader's charges are left out where their basins were doubtful, and on a slab with covalent bonds between like atoms, where their signs can mislead. Löwdin's are on another scale, and are too positive by the electrons that their orbitals miss, as their mean shows. Atoms' moments are Hirshfeld's. A slab's gap and edges are those of the whole thin slab at its k-points, surface states and underside included, so they aren't the material's own. Those points omit Γ, so they can overstate even the slab's gap, and serve only to compare states. The dipole is the whole cell's, and is positive where its positive end is on top.", "in_order": [{"state": "the surface before the step", "is": "a minimum", "energy_eV": 0.0, "lengths_Å": {"H147–Si15": 3.61, "N146–Si27": 3.39, "N146–H147": 1.01, "Si11–Si27": 2.36}, "stiff_vibrations_per_cm": [1563, 2157, 3545, 3638], "bonded_neighbours_Å": {"Si11": "N146 1.72, Si27 2.36, Si23 2.36, Si12 2.44", "Si15": "Si16 2.32, Si31 2.38, Si27 2.39", "Si27": "Si43 2.34, Si11 2.36, Si42 2.38, Si15 2.39", "N146": "H147 1.01, H148 1.01, Si11 1.72", "H147": "N146 1.01"}, "loewdin_charges_e": {"Si11": 0.54, "Si15": -0.16, "Si27": 0.03, "N146": -0.85, "H147": 0.34, "mean of all atoms": 0.04}, "gap_eV": {"r²SCAN+rVV10": 0.64, "HSE06-D3(BJ)": 1.02}, "band_edges_from_the_vacuum_eV": {"r²SCAN+rVV10": {"highest_filled": -5.17, "lowest_empty": -4.53}, "HSE06-D3(BJ)": {"highest_filled": -5.34, "lowest_empty": -4.32}}, "dipole_e_Å": -0.06}, {"state": "the path's start", "is": "a minimum", "energy_eV": 0.0, "lengths_Å": {"H147–Si15": 3.61, "N146–Si27": 3.39, "N146–H147": 1.01, "Si11–Si27": 2.36}}, {"state": "saddle 1", "is": "a saddle", "energy_eV": 2.12, "lengths_Å": {"H147–Si15": 1.59, "N146–Si27": 3.08, "N146–H147": 1.84, "Si11–Si27": 2.35}, "angles_deg": {"N146–H147–Si15": 134, "H147–N146–Si27": 65, "Si11–Si27–N146": 32}, "imaginary_wavenumber_per_cm": 808, "stiff_vibrations_per_cm": [1560, 2156, 3545], "bonded_neighbours_Å": {"Si11": "N146 1.66, Si27 2.35, Si12 2.44, Si23 2.45", "Si15": "H147 1.59, Si27 2.35, Si16 2.36, Si31 2.38", "Si27": "Si43 2.31, Si42 2.35, Si11 2.35, Si15 2.35", "N146": "H148 1.01, Si11 1.66", "H147": "Si15 1.59"}, "loewdin_charges_e": {"Si11": 0.56, "Si15": 0.07, "Si27": 0.01, "N146": -0.88, "H147": 0.07, "mean of all atoms": 0.04}, "gap_eV": {"r²SCAN+rVV10": 0.5, "HSE06-D3(BJ)": 0.9}, "dipole_e_Å": -0.28}, {"state": "intermediate 1", "is": "a minimum", "energy_eV": 1.37, "lengths_Å": {"H147–Si15": 1.49, "N146–Si27": 3.39, "N146–H147": 3.72, "Si11–Si27": 2.36}}, {"state": "intermediate 2", "is": "a minimum", "energy_eV": 1.38, "lengths_Å": {"H147–Si15": 1.49, "N146–Si27": 3.26, "N146–H147": 3.54, "Si11–Si27": 2.4}}, {"state": "saddle 2", "is": "a saddle", "energy_eV": 1.55, "lengths_Å": {"H147–Si15": 1.48, "N146–Si27": 2.45, "N146–H147": 3.06, "Si11–Si27": 2.39}, "angles_deg": {"N146–H147–Si15": 82, "H147–N146–Si27": 72, "Si11–Si27–N146": 41}, "imaginary_wavenumber_per_cm": 223, "stiff_vibrations_per_cm": [2170, 2198, 3442], "bonded_neighbours_Å": {"Si11": "N146 1.70, Si23 2.34, Si27 2.39, Si12 2.40", "Si15": "H147 1.48, Si27 2.35, Si31 2.36, Si16 2.39", "Si27": "Si15 2.35, Si42 2.37, Si43 2.38, Si11 2.39", "N146": "H148 1.02, Si11 1.70", "H147": "Si15 1.48"}, "loewdin_charges_e": {"Si11": 0.56, "Si15": 0.2, "Si27": 0.14, "N146": -0.76, "H147": -0.03, "mean of all atoms": 0.04}, "moments_muB": {"cell": -2.0, "Si16": -0.59, "N146": -0.44, "Si27": -0.13, "Si11": -0.12}, "gap_eV": {"r²SCAN+rVV10": 0.49, "HSE06-D3(BJ)": 0.91}, "dipole_e_Å": -0.29}, {"state": "the path's end", "is": "a minimum", "energy_eV": 0.51, "lengths_Å": {"H147–Si15": 1.5, "N146–Si27": 1.75, "N146–H147": 3.15, "Si11–Si27": 3.02}, "stiff_vibrations_per_cm": [2139, 2159, 3536], "bonded_neighbours_Å": {"Si11": "N146 1.73, Si23 2.32, Si12 2.38", "Si15": "H147 1.50, Si31 2.32, Si27 2.34, Si16 2.39", "Si27": "N146 1.75, Si15 2.34, Si42 2.37, Si43 2.38", "N146": "H148 1.01, Si11 1.73, Si27 1.75", "H147": "Si15 1.50"}, "loewdin_charges_e": {"Si11": 0.49, "Si15": 0.14, "Si27": 0.48, "N146": -0.89, "H147": -0.05, "mean of all atoms": 0.04}, "moments_muB": {"cell": 0.0, "Si16": -0.58, "Si11": 0.57}, "gap_eV": {"r²SCAN+rVV10": 0.57, "HSE06-D3(BJ)": 0.93}, "dipole_e_Å": -0.12}]}, "structures": {"about": "Positions in Å of the reacting groups and the atoms that hold them, with the vacuum along +z. The slab is periodic in its plane, so two bonded atoms may be printed a cell apart. The minima and saddles are r²SCAN+rVV10's.", "the path's start": "Si11 8.29 7.69 14.99; Si12 10.72 7.69 15.00; Si15 8.29 11.51 15.22; Si16 10.50 11.56 14.53; Si23 7.80 5.72 13.79; Si27 7.80 9.65 13.79; Si31 7.79 13.35 13.81; Si42 5.77 9.61 12.55; Si43 9.58 9.59 12.26; N146 7.50 7.69 16.52; H147 7.49 8.52 17.09; H148 7.49 6.85 17.09", "saddle 1": "Si11 8.31 7.90 15.13; Si12 10.74 7.72 15.01; Si15 8.31 11.37 15.05; Si16 10.61 11.53 14.55; Si23 7.78 5.84 13.93; Si27 7.82 9.60 13.58; Si31 7.72 13.36 13.87; Si42 5.74 9.61 12.48; Si43 9.64 9.60 12.17; N146 7.71 8.63 16.50; H147 7.93 10.44 16.29; H148 7.93 8.32 17.44", "saddle 2": "Si11 8.40 7.62 14.90; Si12 10.79 7.69 15.00; Si15 8.42 11.54 15.02; Si16 10.81 11.55 14.93; Si23 7.79 5.65 13.79; Si27 7.77 9.64 13.80; Si31 7.79 13.42 13.75; Si42 5.76 9.60 12.54; Si43 9.59 9.62 12.28; N146 7.56 8.60 16.00; H147 7.87 11.62 16.40; H148 6.57 8.41 16.12", "the path's end": "Si11 8.59 7.29 15.26; Si12 10.94 7.59 15.05; Si15 8.43 11.72 14.95; Si16 10.81 11.55 14.93; Si23 7.85 5.66 13.77; Si27 7.68 9.80 13.84; Si31 7.79 13.56 13.69; Si42 5.72 9.65 12.52; Si43 9.55 9.55 12.37; N146 7.66 8.74 15.23; H147 7.85 11.69 16.33; H148 7.48 9.21 16.11"}, "notes_on_the_results": {"doubts": ["The program warned of the lowest product in HSE06-D3(BJ) (dispersion reference change).", "The total spin changes between intermediate 2 and saddle 2. The crossing between the spin states wasn't calculated, and may lie higher or slow the step.", "The total spin changes between saddle 2 and the path's end. The crossing between the spin states wasn't calculated, and may lie higher or slow the step.", "The program warned of the electronic state or energy of saddle 2 (changed order)."]}, "run_times": ["relaxations with the learned potential PET-MAD and D3(BJ) (148 atoms): 111 s on 8 vCPUs (AMD EPYC).", "r²SCAN+rVV10 relaxation in our DFT code, with the learned potential PET-MAD choosing the steps, 10 runs (148 to 150 atoms): 78 to 514 s each on 16 vCPUs (AMD EPYC, Intel Xeon).", "r²SCAN+rVV10 single point in our DFT code, with a search for lower electronic states, 21 runs (148 atoms): 147 to 1,639 s each on 16 vCPUs (AMD EPYC, Intel Xeon).", "search for the step's paths with the learned potential PET-MAD and D3(BJ) (148 atoms): 2,854 s on 16 vCPUs (AMD EPYC).", "r²SCAN+rVV10 search for saddles and their ends in our DFT code, with the learned potential PET-MAD choosing the steps, 2 runs (148 atoms): 2,840 to 12,001 s each on 16 vCPUs (AMD EPYC, Intel Xeon).", "rev-vdW-DF2 single point in our DFT code, with a search for lower electronic states, 2 runs (148 atoms): 73 to 77 s each on 16 vCPUs (AMD EPYC).", "RPBE single point in our DFT code, with a search for lower electronic states, 2 runs (148 atoms): 64 to 118 s each on 16 vCPUs (Intel Xeon).", "HSE06-D3(BJ) single point in our DFT code, with a search for lower electronic states, 2 runs (148 atoms): 20 to 21 s each on one H100.", "r²SCAN+rVV10 single point in our DFT code, with a search for lower electronic states, 2 runs (148 atoms): 228 to 235 s each on 32 vCPUs (AMD EPYC).", "rev-vdW-DF2 single points on 3 structures in our DFT code, with a search for lower electronic states (148 atoms): 1,309 s on 16 vCPUs (Intel Xeon).", "RPBE single points on 3 structures in our DFT code, with a search for lower electronic states (148 atoms): 406 s on 16 vCPUs (AMD EPYC).", "HSE06-D3(BJ) single points on 3 structures in our DFT code, with a search for lower electronic states (148 atoms): 75 s on one H100.", "r²SCAN+rVV10 single points on 3 structures in our DFT code, with a search for lower electronic states (148 atoms): 3,932 s on 32 vCPUs (Intel Xeon).", "r²SCAN+rVV10 force constants by finite differences in our DFT code, 4 runs (148 atoms): 1,243 to 6,038 s each on 16 vCPUs (Intel Xeon).", "search for the lowest product with the learned potential PET-MAD and D3(BJ) (148 atoms): 464 s on 16 vCPUs (Intel Xeon)."]}